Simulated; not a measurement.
{"formula": "Ca6Al7", "space_group": "R-3m", "property": "plasma frequency and Fermi velocity", "method": {"name": "r²SCAN", "program": "The DFT code and BoltzTraP2 26.3.1", "known_error": "In our tests on 28 metals, its plasma frequencies missed the measured ones by 13% in the median and were mostly too high, most of all in the magnets Fe and FeSn, at 1.7 and 2.6 times the measured."}, "notes": ["BoltzTraP2 interpolated the bands from 80 irreducible k-points. The sums over the Fermi surface are at 300 K, without spin–orbit coupling. The plasma frequency is Drude's, unscreened. All electrons are taken to have one mean free path λ, which isn't calculated. Correlations that make electrons heavier are left out."], "structure": {"cell": {"a": 5.809, "c": 32.613}, "sites": [["Ca", "6c", 0, 0, 0.1625], ["Ca", "6c", 0, 0, 0.3485], ["Ca", "6c", 0, 0, 0.4461], ["Al", "3a", 0, 0, 0], ["Al", "18h", 0.1674, 0.8326, 0.9288]], "relaxed_in": "r²SCAN", "starting_structure": "a calculated one from the Alexandria database"}, "values": {"plasma_frequency_eV": 3.54, "rms_fermi_velocity_1e5_m_per_s": 4.68, "resistivity_times_mean_free_path_1e-16_ohm_m2": 19.6, "lowest_plasma_frequency_eV": 2.13, "highest_plasma_frequency_eV": 4.06, "resistivity_times_mean_free_path_along_best_axis_1e-16_ohm_m2": 15.5, "resistivity_times_mean_free_path_along_worst_axis_1e-16_ohm_m2": 41.4}, "ground_state": {"method": "r²SCAN", "program": "dft", "energy_above_hull_meV_per_atom": 94, "magnetic_order": "none"}, "notes_on_the_results": {"notes": ["The plasma frequency is 4.06 eV in the ab plane and 2.13 along c, with a root mean square of 3.54. On their own k-mesh, these sums have 0.54 states per eV and atom at the Fermi level.", "The resistivity times λ is 15.5 × 10⁻¹⁶ Ω m² in the ab plane and 41.4 along c, with a harmonic mean of 19.6."]}, "run_times": {"this_property": ["r²SCAN single point with band energies, 3 runs (13 atoms, 196 k-points): from 7 s (bands at 35 k-points) to 16 s (bands at 320 k-points) on 16 vCPUs (AMD EPYC), summing to 32 s.", "BoltzTraP2, band interpolation and Boltzmann transport, 2 runs (13 atoms): 5 s (7 bands, 35 irreducible k-points) and 5 s (8 bands, 80 irreducible k-points) on 4 vCPUs (AMD EPYC).", "Together these used 9.2 vCPU-minutes."]}}